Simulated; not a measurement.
{"formula": "SrCu2As2", "space_group": "I4/mmm", "property": "relaxed structure and formation energy", "method": {"name": "r²SCAN", "program": "dft", "known_error": "On compounds other than oxides and halides in our tests, it missed measured formation enthalpies by 0.06 eV per atom and volumes by 1.6% on average. Its competing phases and elements may have used any of our builds. Put on one zero, their energies agreed within 0.13 meV per atom in nine of ten, but about one magnetic run in fifty ended in another state."}, "notes": ["The hull is built from a list of measured and predicted phases of these elements, in the same method. Most of those were relaxed by a learned potential and then loosely by DFT, which in a few left the potential's cell as it was.", "In our tests the cohesive energies of 22 transition metals missed by 0.4 eV per atom on average, and a compound carries its elements' errors in proportion.", "The states at the Fermi level are averaged over about 0.1 eV.", "The formation energy is relative to fcc Sr (ferromagnetic in r²SCAN, unlike the real metal; the moments lower that metal by about 8 meV per Sr atom), fcc Cu and black As (not its usual form).", "A real form can lie above another if it is made at high pressure or temperature. DFT can also misrank two forms, as r²SCAN puts rutile above anatase, and hcp Co above bcc."], "caution": "Some of these results are doubtful; see the notes after them.", "values": {"formation_energy_eV_per_atom": -0.598, "energy_above_hull_meV_per_atom": 11, "cohesive_energy_eV_per_atom": 3.66, "band_gap_eV": 0.0, "states_at_fermi_level_per_eV_per_atom": 0.35, "unenhanced_sommerfeld_coefficient_mJ_per_K2_per_mol_of_atoms": 0.82, "density_g_per_cm3": 6.38, "volume_Å3_per_atom": 18.98, "magnetic_order": "none", "dimensions_of_bonding": 3, "is_polar": false, "nearest_neighbours_Å": {"Cu–As": 2.46, "Sr–As": 3.28}, "neighbours": {"Sr": "8 As at 3.28 Å [distorted SrAs₈ cube; 2 more As at 4.02 Å]", "Cu": "4 As at 2.46 Å and 4 Cu at 2.96 Å [CuAs₄ tetrahedron, angles 106 to 116°]", "As": "4 Cu at 2.46 Å, 1 As at 2.83 Å and 4 Sr at 3.28 Å"}, "shortest_distances_of_other_pairs_Å": {"Sr–Cu": 3.43}, "lowest_mixture_of_other_formulas": [{"formula": "SrCu3As2", "space_group": "C2/m", "share_of_atoms": 0.72, "formation_energy_eV_per_atom": -0.502, "structure_is_from": "Alexandria"}, {"formula": "SrAs3", "space_group": "C2/m", "share_of_atoms": 0.16, "formation_energy_eV_per_atom": -0.731, "structure_is_from": "the Materials Project"}, {"formula": "SrCuAs", "space_group": "P6_3/mmc", "share_of_atoms": 0.12, "formation_energy_eV_per_atom": -0.944, "structure_is_from": "the Materials Project"}], "energy_above_that_mixture_meV_per_atom": -6}, "measured": ["Measurements find no magnetic order, down to 1.8 K, from the magnetic susceptibility, on a single crystal (Anand et al., arXiv:1112.2722, 2011).", "The measured Debye temperature is 274 K, from the low-temperature heat capacity, on a single crystal (Anand et al., arXiv:1112.2722, 2011).", "The measured heat capacity is 24.7 J/(K·mol of atoms), at 300 K, by relaxation calorimetry (Anand et al., arXiv:1112.2722, 2011).", "The measured resistivity is 54 μΩ cm, in the basal plane, at 300 K, by a four-probe measurement, on a single crystal (Anand et al., arXiv:1112.2722, 2011).", "The measured Sommerfeld coefficient is 2.2 ± 0.2 mJ/K² per mole of formula units, below 3.5 K, by relaxation calorimetry, on a single crystal (Anand et al., arXiv:1112.2722, 2011).", "Measured: Sommerfeld coefficient 0.44 mJ/(K² mol of atoms) (give or take 0.2, below 3.5 K, by relaxation calorimetry, on a single crystal).", "Measured: band gap 0 eV (metallic, no gap)."], "structure": {"cell": {"a": 4.18, "c": 10.861}, "sites": [["Sr", "2a", 0, 0, 0], ["Cu", "4d", 0, 0.5, 0.25], ["As", "4e", 0, 0, 0.3699]], "relaxed_in": "r²SCAN", "before_relaxation": {"source": "a calculated one from the Materials Project", "space_group": "I4/mmm", "cell": {"a": 4.186, "c": 10.822}, "sites": [["Sr", "2a", 0, 0, 0], ["Cu", "4d", 0, 0.5, 0.25], ["As", "4e", 0, 0, 0.3703]]}}, "notes_on_the_results": {"notes": ["A learned potential took the relaxation's first steps, and DFT finished it. Its relaxation looked for no distortion of lower symmetry, except any that an order of spins or orbitals brings. A separate calculation of its harmonic phonons, in the same method, gave an imaginary mode. That may mean that the crystal would distort at 0 K, but in a metal or a magnet it can also be only an error of that calculation. These values are for the structure as given.", "Through its 8 As, Sr shares faces with 4 Sr, edges with 4 Sr and 8 Cu, and corners with 16 Cu. Through its 4 As, Cu shares edges with 4 Sr and 4 Cu, and corners with 8 Sr and 4 Cu (Cu–As–Cu 116°).", "The crystal lies 11 meV per atom above another structure of this formula, one built by analogy with a form of SrCu₂Sb₂, in space group P4/nmm. That structure has a formation energy of −0.609 eV per atom and 18.6 Å³ per atom, and is listed with 10 atoms in its primitive cell. On its own mesh of k-points, that structure's gap is zero in r²SCAN.", "The relaxed crystal is itself among the listed phases, one from the Materials Project, and the Materials Project or the COD lists a sample in its space group.", "No lower state came from starting with parallel spins."]}, "run_times": {"relaxation_and_ground_state": ["r²SCAN single point, 5 runs (5 atoms): from 6 s (400 k-points, light settings) to 14 s (864 k-points) on 4 vCPUs (Intel Xeon), summing to 50 s.", "r²SCAN relaxation, 2 runs (5 atoms): 7 s (400 k-points, 4 steps) and 10 s (864 k-points, 5 steps) on 4 vCPUs.", "r²SCAN single point with band energies (5 atoms, 512 k-points, bands at 187 k-points): 22 s on 4 vCPUs (Intel Xeon 6975P-C).", "Together these used 5.9 vCPU-minutes."]}}